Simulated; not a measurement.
{"formula": "CsLiSiP2", "space_group": "C2/m", "property": "effective masses", "method": {"name": "r²SCAN+rVV10 without spin–orbit coupling or phonons, as the bare bands' conductivity masses, averaged over each edge's carriers at 300 K", "program": "The DFT code and BoltzTraP2 26.3.1", "known_error": "In our tests against HSE06 with spin–orbit coupling, r²SCAN's mean masses were 8% off for the electrons of 12 semiconductors and 13% off for the holes of nine, which were mostly too light."}, "notes": ["A carrier's mass is the harmonic mean over directions.", "The distance to the next band is the least at one k-point, among the states within 0.1 eV of the edge.", "Values are capped at 50 mₑ. A heavier mass is only rough, and the interpolation's noise can make it far too light.", "Coordinates of k are in the reciprocal axes of the conventional cell."], "caution": "The crystal's structure or ground state is in some doubt; see the notes after the results.", "structure": {"cell": {"a": 13.131, "b": 3.779, "c": 9.89, "beta": 99.18}, "sites": [["Cs", "4i", 0.148, 0, 0.15], ["Li", "4i", 0.1922, 0, 0.5647], ["Si", "4i", 0.4457, 0, 0.3552], ["P", "4i", 0.1096, 0, 0.7756], ["P", "4i", 0.3856, 0, 0.5581]], "relaxed_in": "r²SCAN+rVV10", "starting_structure": "a calculated one from the Alexandria database"}, "values": {"electron_mass_mₑ": 0.34, "electron_masses_by_direction_mₑ": {"along b": 0.12, "at 5° from the normal to the ab plane": 3.1, "at 5° from a": 7.8}, "electron_density_of_states_mass_mₑ": 1.4, "effective_density_of_conduction_states_at_300_K_per_cm3": 3.9e+19, "conduction_bottom_at": "Γ", "distance_to_the_next_conduction_band_eV": 0.5, "hole_mass_mₑ": 0.71, "hole_masses_by_direction_mₑ": {"along b": 0.29, "along a": 1.3, "normal to the ab plane": "over 50"}, "hole_density_of_states_mass_mₑ": 1.8, "effective_density_of_valence_states_at_300_K_per_cm3": 6.3e+19, "valence_top_at": "zone-boundary point k = (1, 0, −0.5)", "distance_to_the_next_valence_band_eV": 0.46}, "ground_state": {"method": "r²SCAN+rVV10", "program": "dft", "energy_above_hull_meV_per_atom": 52, "magnetic_order": "none"}, "notes_on_the_results": {"notes": ["Holes, whose edge lies at the zone-boundary point k = (1, 0, −0.5): 0.29 mₑ along b, 1.29 along a and 500 normal to the ab plane, with a harmonic mean of 0.71. Their density-of-states mass, with all bands and valleys, is 1.85 mₑ. At the edge's own wavevector, the next band lies 0.56 eV lower. Among the states within 0.1 eV of the edge, that vertical distance falls to about 0.46 eV.", "The remaining notes are on the crystal's structure and ground state.", "At its size, the gap in r²SCAN+rVV10 is typically 20 to 40% too narrow, by our tests, and can be under half the real one."]}, "run_times": {"this_property": ["r²SCAN+rVV10 single point with band energies, 6 runs (10 atoms, 96 k-points): from 5 s (bands at 136 k-points) to 14 s (bands at 259 k-points) on 16 vCPUs (Intel Xeon), summing to 52 s.", "BoltzTraP2, band interpolation and Boltzmann transport (10 atoms, 2 bands, 623 irreducible k-points): 28 s on 4 vCPUs (Intel Xeon).", "Together these used 16 vCPU-minutes."]}}